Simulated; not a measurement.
{"material": "amorphous SiO₂/largely crystalline HfO₂ with an oxide layer of Gd", "family": "dipole layers between amorphous silica and largely crystalline hafnia", "design": {"dopant": "Gd", "codopant": null, "share": 50}, "added_cations_1e14_per_cm2": {"Gd": 7.26}, "method": "Learned potentials made this structure. NEP89 quenched the two films, and PET-MAD relaxed them, and then, with every mass set to 25 u, melted the middle of the stack at 5000 K, held it at 3200 K for 4.5 ps, cooled it to 1400 K in 9 ps and then to 100 K, and relaxed it. r²SCAN in VASP at 420 eV (PAW, Γ point, dipole correction) then relaxed it for up to 12 steps, towards 0.12 eV/Å. Atoms tagged 0 stayed where the potentials put them, and those tagged 2 moved as one body. A threshold shift is the vacuum step of a blank, which is the same stack with a layer of HfO₂, less this stack's. The learned potential is poor for open 4f shells, so it melted Y in place of Gd, and only the DFT relaxation tells the two apart. There Gd is trivalent, with its 4f electrons held in the core, so their levels are left out of the gap. Our DFT code has no PAW file of Eu, Gd or Yb with 4f in the core, so VASP calculated these cells. The undoped ones are our DFT code's.", "check_against_measurements": "This method missed its check: for six elements, differences between mean shifts were 0.32 V off, where 0.25 was allowed and predicting no change gives 0.44. That supports a large change's direction, and not its size. The other quantities are unchecked. Measured with Gd alone, in other stacks: about −0.35 V from a cap of unknown dose, though +0.11 V without the gate's silicon overlayer (Caraveo-Frescas et al., Applied Physics Letters, 2012).", "limits": "There is no silicon channel, gate metal or fixed charge, and the layer was put at the interface by hand. The potentials have no explicit long-range electrostatics. PET-MAD's energies favour large dipoles more than r²SCAN's do, so it probably exaggerates differences between layers. The slab's free faces can set its gap. The melt's height is fixed by an assumed volume for each oxide, which the added thickness mostly repeats.", "note": "This is one small glass. Its step scatters from glass to glass by 0.6 to 1.2 V, depending on the layer, so only the mean of many is a prediction. A state's shares are of its weight inside VASP's PAW spheres, and another division would give other shares.", "zero_of_the_shifts": "The blank only adds HfO₂ to HfO₂, which should shift nothing, yet its vacuum step lies 0.26 ± 0.05 V from that of the stack with no layer, for an unknown cause. So the zero of these shifts is unsure by about that much, and those from the blank were mostly more negative than the measured ones.", "threshold_shift_of_all_cells_V": {"mean": -0.396, "standard_error": 0.07, "cells": 127, "mean_from_the_stack_with_no_layer": -0.132}, "r2SCAN": {"vacuum_step_hafnia_less_silica_eV": -1.751, "slab_gap_eV": 3.61, "highest_filled_state_shares": {"Si": 0.0, "O": 0.92, "Hf": 0.08, "Gd": 0.0}, "lowest_empty_state_shares": {"Si": 0.0, "O": 0.16, "Hf": 0.84, "Gd": 0.0}, "threshold_shift_V": 0.591, "largest_force_left_eV_per_angstrom": 0.726, "dopants": {"Gd": {"effective_coordination_number": 5.08, "oxygen_bond_angstrom": 2.296, "share_of_its_oxygens_on_Si": 0.52, "share_of_its_oxygens_on_Hf": 0.58}}, "Si_O_Si_bridges": 39, "oxygens_on_one_Si": 18, "O_O_bonds": 0}, "structure_from_the_learned_potentials": {"cell_angstrom": [10.5, 10.5, 30.0], "elements": "Si Si O O Si O Si O Si Si O O O O O O Si O O Si O O Si O O O O O Si O O O O Si O O Si Si O O Si O Si Si O O Si Si O O O O O O Si O O O O O O O Si O O Si O Si Si O O Si O O O O O O Hf O Hf O O O Hf O O O O O O O Hf O O Hf O O O Hf O Hf Hf Hf Hf O Hf O Hf Hf O Hf O O O O O Hf O O Hf Hf O O Hf Hf O O O O O O O O O Hf Hf O O O Hf O Hf Hf O Gd Gd O O O Gd O O O Gd O Gd O Gd Gd O O Gd O", "tags": "01010000111000011101111001001111111001100001110001010110001110011110111022211112211121111122122211112122122121122121211221212111121112221121111211111111111111111111", "positions_angstrom": [[4.026, 0.804, 6.385], [1.812, 8.754, 14.245], [7.85, 9.579, 5.539], [7.776, 6.604, 10.18], [6.425, 9.243, 6.297], [7.815, 1.216, 8.753], [9.622, 6.257, 6.214], [5.628, 2.714, 9.032], [4.572, 8.154, 10.883], [2.804, 2.582, 11.107], [2.988, 7.692, 10.835], [0.784, 2.546, 5.694], [5.471, 4.987, 5.746], [0.204, 5.222, 5.514], [9.85, 6.064, 7.833], [5.349, 7.701, 9.532], [6.955, 2.122, 9.815], [9.779, 10.292, 12.135], [6.724, 6.075, 7.806], [6.427, 6.47, 9.352], [0.022, 4.777, 10.17], [3.57, 3.782, 10.343], [9.948, 3.371, 14.139], [9.876, 7.841, 5.867], [8.093, 5.905, 5.705], [3.266, 9.165, 14.895], [2.8, 4.302, 5.634], [1.184, 4.244, 7.707], [6.884, 7.462, 12.955], [0.761, 8.404, 15.442], [1.439, 6.675, 9.078], [2.135, 1.665, 9.907], [7.831, 1.314, 17.029], [4.754, 4.039, 9.296], [5.627, 5.19, 9.979], [3.598, 0.368, 7.919], [8.024, 10.09, 8.663], [1.589, 8.05, 9.957], [7.795, 4.008, 17.399], [4.524, 2.376, 6.229], [1.084, 0.961, 5.998], [5.212, 10.276, 5.913], [9.383, 9.387, 6.109], [5.123, 0.596, 11.814], [3.856, 1.618, 11.924], [2.515, 5.296, 14.805], [1.238, 4.073, 6.095], [2.177, 0.593, 8.707], [4.113, 4.438, 7.886], [6.56, 8.234, 14.372], [6.049, 7.687, 5.898], [1.866, 9.547, 9.358], [2.629, 0.649, 5.517], [6.369, 1.119, 10.964], [10.421, 0.406, 13.477], [6.734, 9.429, 7.899], [9.28, 9.691, 7.714], [1.032, 0.646, 7.585], [7.818, 3.238, 10.528], [1.973, 3.336, 12.219], [0.142, 8.156, 10.839], [10.432, 10.447, 5.416], [4.257, 4.004, 6.329], [5.542, 0.465, 13.379], [3.011, 2.736, 16.409], [9.285, 8.962, 11.316], [8.356, 9.479, 10.107], [0.467, 5.274, 8.727], [2.73, 6.652, 18.805], [7.289, 5.898, 13.154], [8.252, 8.223, 12.37], [6.55, 6.152, 6.212], [5.398, 9.672, 23.772], [7.864, 8.252, 22.43], [2.849, 9.795, 23.885], [3.372, 7.996, 18.131], [5.413, 6.041, 16.048], [0.115, 1.125, 21.843], [6.282, 2.64, 17.504], [10.372, 9.823, 23.928], [9.7, 1.249, 23.575], [4.574, 4.042, 17.982], [0.042, 7.95, 21.823], [0.196, 3.719, 15.545], [9.467, 4.586, 23.442], [8.857, 6.126, 16.234], [0.476, 4.035, 17.972], [0.106, 4.702, 21.758], [8.169, 9.172, 16.632], [1.195, 2.957, 20.165], [2.96, 6.453, 23.813], [7.888, 4.401, 22.258], [7.415, 10.014, 18.371], [0.464, 2.912, 23.722], [8.333, 6.278, 23.903], [6.62, 9.857, 22.202], [4.026, 6.295, 19.765], [9.515, 10.473, 14.764], [5.36, 4.705, 21.898], [2.556, 3.166, 18.362], [5.428, 1.196, 21.966], [4.862, 8.304, 19.7], [4.103, 8.135, 23.324], [1.793, 2.908, 22.196], [10.222, 8.136, 19.632], [2.616, 8.162, 21.909], [1.505, 9.858, 22.279], [0.205, 7.927, 17.738], [4.155, 0.949, 23.576], [4.63, 1.147, 19.988], [5.566, 0.866, 18.261], [9.525, 7.928, 23.48], [0.273, 6.338, 23.784], [2.437, 1.236, 18.738], [2.694, 4.7, 21.969], [0.996, 9.74, 20.266], [5.681, 1.639, 24.584], [5.262, 4.54, 19.917], [9.355, 2.415, 19.148], [8.551, 2.858, 24.284], [6.829, 6.227, 22.386], [0.494, 1.002, 19.374], [7.939, 0.768, 22.854], [3.749, 3.017, 20.139], [4.223, 4.836, 23.478], [10.063, 4.187, 19.78], [10.446, 2.009, 13.41], [9.47, 6.028, 19.393], [8.238, 8.29, 19.394], [3.38, 2.913, 23.647], [3.846, 9.868, 20.196], [5.392, 8.041, 21.683], [1.734, 7.538, 13.24], [5.452, 6.665, 23.76], [2.633, 1.044, 22.055], [1.587, 6.362, 22.215], [9.462, 2.726, 16.968], [6.431, 10.056, 20.222], [5.912, 4.191, 24.264], [6.056, 8.391, 18.055], [10.109, 9.624, 16.653], [1.494, 6.697, 19.887], [3.95, 4.581, 16.014], [6.741, 2.706, 23.344], [6.654, 6.028, 20.114], [8.647, 4.995, 11.272], [7.743, 6.577, 18.182], [1.433, 10.316, 13.705], [6.357, 2.93, 19.562], [5.472, 7.542, 12.111], [4.865, 8.216, 16.108], [8.467, 3.076, 14.792], [10.072, 4.671, 13.167], [0.228, 1.091, 17.153], [3.891, 0.864, 14.899], [2.516, 5.547, 17.606], [7.237, 10.311, 14.789], [5.562, 3.312, 15.607], [1.707, 5.402, 12.742], [0.517, 5.999, 16.315], [9.54, 10.133, 18.729], [5.411, 10.371, 15.921], [7.298, 4.992, 15.183], [4.569, 9.754, 11.111]]}, "structure_after_r2SCAN": {"cell_angstrom": [10.5, 10.5, 30.0], "elements": "Si Si O O Si O Si O Si Si O O O O O O Si O O Si O O Si O O O O O Si O O O O Si O O Si Si O O Si O Si Si O O Si Si O O O O O O Si O O O O O O O Si O O Si O Si Si O O Si O O O O O O Hf O Hf O O O Hf O O O O O O O Hf O O Hf O O O Hf O Hf Hf Hf Hf O Hf O Hf Hf O Hf O O O O O Hf O O Hf Hf O O Hf Hf O O O O O O O O O Hf Hf O O O Hf O Hf Hf O Gd Gd O O O Gd O O O Gd O Gd O Gd Gd O O Gd O", "tags": "01010000111000011101111001001111111001100001110001010110001110011110111022211112211121111122122211112122122121122121211221212111121112221121111211111111111111111111", "positions_angstrom": [[4.026, 0.804, 6.385], [1.746, 8.497, 14.106], [7.85, 9.579, 5.539], [7.743, 6.634, 10.139], [6.425, 9.243, 6.297], [7.815, 1.216, 8.753], [9.622, 6.257, 6.214], [5.628, 2.714, 9.032], [4.513, 8.094, 10.797], [2.838, 2.494, 11.107], [2.938, 7.664, 10.772], [0.784, 2.546, 5.694], [5.471, 4.987, 5.746], [0.204, 5.222, 5.514], [9.85, 6.064, 7.833], [5.281, 7.666, 9.438], [6.937, 2.088, 9.804], [9.636, 10.104, 12.1], [6.724, 6.075, 7.806], [6.388, 6.469, 9.326], [0.11, 4.806, 10.218], [3.552, 3.763, 10.377], [9.865, 3.048, 13.923], [9.876, 7.841, 5.867], [8.093, 5.905, 5.705], [3.163, 8.904, 14.807], [2.8, 4.302, 5.634], [1.184, 4.244, 7.707], [6.797, 7.27, 12.844], [0.649, 8.108, 15.25], [1.444, 6.663, 9.02], [2.132, 1.658, 9.892], [7.698, 0.887, 16.799], [4.733, 4.028, 9.306], [5.617, 5.18, 9.979], [3.598, 0.368, 7.919], [8.024, 10.09, 8.663], [1.547, 8.036, 9.912], [7.752, 3.527, 17.014], [4.524, 2.376, 6.229], [1.084, 0.961, 5.998], [5.212, 10.276, 5.913], [9.383, 9.387, 6.109], [5.149, 0.484, 11.75], [3.927, 1.54, 11.855], [2.405, 4.984, 14.629], [1.238, 4.073, 6.095], [2.177, 0.593, 8.707], [4.113, 4.438, 7.886], [6.469, 7.953, 14.285], [6.049, 7.687, 5.898], [1.827, 9.552, 9.361], [2.629, 0.649, 5.517], [6.394, 1.057, 10.937], [10.395, 0.177, 13.385], [6.734, 9.429, 7.899], [9.28, 9.691, 7.714], [1.032, 0.646, 7.585], [7.816, 3.195, 10.508], [2.008, 3.114, 12.286], [0.072, 8.059, 10.752], [10.432, 10.447, 5.416], [4.257, 4.004, 6.329], [5.531, 0.268, 13.301], [2.813, 2.33, 16.223], [9.186, 8.8, 11.244], [8.26, 9.405, 10.084], [0.467, 5.274, 8.727], [2.542, 6.165, 18.576], [7.175, 5.694, 12.965], [8.184, 8.036, 12.317], [6.55, 6.152, 6.212], [5.164, 9.13, 23.525], [7.63, 7.711, 22.183], [2.614, 9.254, 23.639], [3.252, 7.466, 17.902], [5.317, 5.555, 15.884], [-0.106, 0.604, 21.601], [6.185, 2.239, 17.336], [10.137, 9.281, 23.682], [9.466, 0.707, 23.329], [4.411, 3.562, 17.766], [-0.192, 7.411, 21.579], [0.013, 3.309, 15.395], [9.233, 4.044, 23.196], [8.706, 5.714, 15.917], [0.338, 3.56, 17.792], [-0.121, 4.158, 21.527], [8.085, 8.771, 16.417], [1.022, 2.443, 19.94], [2.725, 5.911, 23.566], [7.654, 3.859, 22.012], [7.241, 9.52, 18.149], [0.229, 2.37, 23.475], [8.099, 5.737, 23.656], [6.385, 9.315, 21.956], [3.783, 5.768, 19.577], [9.53, 10.305, 14.724], [5.148, 4.171, 21.656], [2.396, 2.715, 18.159], [5.194, 0.655, 21.72], [4.783, 7.685, 19.477], [3.869, 7.593, 23.077], [1.559, 2.366, 21.95], [10.037, 7.616, 19.4], [2.382, 7.62, 21.663], [1.27, 9.317, 22.032], [0.058, 7.468, 17.52], [3.921, 0.407, 23.33], [4.236, 0.563, 19.784], [5.513, 0.555, 18.288], [9.291, 7.386, 23.234], [0.039, 5.797, 23.538], [2.339, 0.743, 18.602], [2.459, 4.158, 21.722], [0.809, 9.225, 20.037], [5.446, 1.097, 24.337], [5.068, 4.106, 19.676], [9.196, 1.92, 18.917], [8.316, 2.317, 24.038], [6.595, 5.685, 22.139], [0.318, 0.509, 19.191], [7.704, 0.227, 22.608], [3.638, 2.543, 19.91], [3.988, 4.294, 23.231], [9.873, 3.691, 19.545], [10.509, 1.76, 13.202], [9.249, 5.52, 19.185], [8.096, 7.773, 19.07], [3.145, 2.371, 23.4], [3.684, 9.218, 19.968], [5.14, 7.526, 21.496], [1.706, 7.289, 13.095], [5.217, 6.123, 23.513], [2.399, 0.502, 21.808], [1.352, 5.821, 21.968], [9.355, 2.242, 16.764], [6.293, 9.37, 19.989], [5.677, 3.65, 24.017], [5.922, 7.913, 17.798], [10.003, 9.218, 16.506], [1.275, 6.176, 19.631], [3.797, 4.186, 15.827], [6.506, 2.164, 23.098], [6.325, 5.748, 19.921], [8.591, 4.972, 11.216], [7.562, 6.055, 17.871], [1.384, 10.032, 13.534], [6.474, 2.888, 19.202], [5.401, 7.436, 12.002], [4.77, 7.81, 15.861], [8.341, 2.639, 14.379], [10.024, 4.452, 13.093], [0.177, 0.634, 17.071], [3.851, 0.642, 14.839], [2.365, 5.034, 17.391], [7.199, 10.089, 14.678], [5.346, 2.804, 15.407], [1.606, 5.217, 12.4], [0.398, 5.6, 16.0], [9.341, 9.691, 18.56], [5.361, 10.044, 15.874], [7.16, 4.522, 14.882], [4.563, 9.691, 11.006]]}, "run_times": ["melt and quench of 2 cells with the learned potential PET-MAD, 64 runs (164 atoms): 2,354 to 4,982 s each on 4 vCPUs (AMD EPYC, Intel Xeon).", "r²SCAN relaxation in VASP, 128 runs (164 atoms): 1,077 to 14,718 s each on 16 vCPUs (AMD EPYC, Intel Xeon).", "HSE06 single point in VASP, 4 runs (164 atoms): 1,086 to 1,858 s each on 16 vCPUs (AMD EPYC)."]}